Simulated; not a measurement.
{"step": "(CH3)2NNH2* → N(CH3)2* + NH2*", "covered_by": "F*, 12 in the cell, or 11.8 a nm²", "face": "Ru(0001)", "about": "Part of a network of reactions for the thermal atomic layer deposition of Ru on itself. The slab was cut from the crystal at rev-vdW-DF2's lattice (a = 2.711, c = 4.276 Å), and is 6.4 Å thick, with its lowest 50% of atoms held. In rev-vdW-DF2's tests of this slab with Cl, CO and an adatom, a finer k-mesh than the energies' moved an energy of adsorption by up to 0.01 eV (0.5%), a wider cell (where the site was the same) by 0.01 eV (0.6%), and more held layers by 0.07 eV (3.3%), where the percentages are of those energies' mean size.", "method": "Plane-wave PAW DFT in our DFT code. rev-vdW-DF2 made the structures and vibrations, from starts that learned potentials proposed, and r²SCAN+rVV10, optB88-vdW and RPBE are single points on those structures. optB88-vdW is close kin to rev-vdW-DF2, so their agreement shows little. RPBE has no dispersion, so it binds large fragments too weakly, to the slab and to each other. A star marks what is adsorbed. Energies are electronic, with no zero-point energy unless they say so. PET-MAD ran with D3 dispersion. The slab is Ru64, with its lowest 32 atoms held, in a cell of 1.02 nm² by 25 Å, with a dipole correction. Its k-mesh is 2×2 shifted for structures and 3×3 shifted for energies, which are extrapolated from a Gaussian smearing of 0.2 eV. Each energy had a search for lower electronic states. rev-vdW-DF2's also tested for a magnet, and the other methods have spin only where it found one. In a bond or a structure the slab's atoms are marked (s) and the layer's (l), and z is from the slab's highest atom under the layer alone. Atoms count as bonded within 1.22 times the sum of their covalent radii plus 0.1 Å, and hollows of different stacking aren't told apart. Wavenumbers are with the slab held still, so by the reduced mass the stretch of a bond to one of its atoms is too low, by up to about half where that atom is much the lighter. The layer is held still too, so the stretch of a heavy atom's bond to one of its light atoms can be several times too low. The layer's copies are spectators, and whatever the equation names is added to them. Every structure has that same count, which stay whole on the slab but are arranged anew, and its energy is taken against the layer alone, as its own search arranged it, which needn't be the lowest way. What is added can squeeze the spectators into the rest of a small cell, which can cost more than on a wide face at this coverage. Only a metal atom that is added, bare or in a complex, may bond to spectators, and not if one of its ligands is their like. Any other bond to one counts as another species, and so as another step. Whether such a layer would form, or last at a process's temperature, isn't tested here. Each reactant and product is at its lowest found, in a cell of its own with the whole layer.", "the_layer_alone_in_rev-vdW-DF2": {"copies_by_their_bonds": {"F to 3 Ru": 8, "F to 1 Ru": 4}}, "search": "The learned potential PET-MAD began 18 scans and 40 guesses with the bonds half made, tried tops in 64 further arrangements of the spectators, and refined the lowest. DFT tried 2 of its lowest paths, and a lower one may exist. Moves between sites, of the spectators too, are taken to be faster than the step.", "known_errors": ["Against 15 barriers of small molecules on Ru, Rh, Ir and NiAl, derived from measurements (three are those of functionals that match molecular beams, one of them RPBE), the mean absolute error was 0.41 eV (46% of the mean size) in rev-vdW-DF2, 0.50 (55%) in r²SCAN+rVV10, 0.35 (39%) in optB88-vdW and 0.16 (18%) in RPBE. On average rev-vdW-DF2 put the 7 from the gas 0.56 eV (77%) too low, the 5 splittings on the surface 0.29 eV (31%) too low and the 3 recombinations 0.28 eV (22%) too high. In rev-vdW-DF2, 29 differences between them of over 0.2 eV (0.87 on average) were 58% off, and 86% had the right sign. So rev-vdW-DF2 missed our pass mark (0.2 eV and 25%, with differences under 50% off and 85% right in sign). RPBE met it. Trends between faces are barely tested. No measured case had a halogen, a precursor or a large ligand, or was on Mo or a silicide.", "That check is of clean faces. Among spectators only two values were checked, water's binding among O on Ru and CO's barrier to burning among O on Rh (with 0.44 of a layer, against the measured 0.5), and the mean absolute error was 0.18 eV (20% of the mean size) in rev-vdW-DF2, 0.33 (37%) in r²SCAN+rVV10, 0.18 (21%) in optB88-vdW and 0.27 (30%) in RPBE. These are too few for a pass.", "A lower arrangement may exist. A fragment that is no step's reactant has seldom had such a start.", "Of 161 random states and tops on covered faces, a search twice as long from another seed found one lower by over 0.1 eV for 29 (18%), by 1.12 eV at most, and only a higher one for 25. It found one for 1 of the 2 that had none.", "In 14 random cases with no spin in the narrower cells, VASP's r²SCAN+rVV10 gave the saddles' heights over their two ends within 0.008 eV of this program's on average (1.0% of their mean size), and 0.04 eV at worst."], "outcome": "The top is a saddle that was converged on DFT's forces, with a negative curvature along its mode. DFT relaxations from its two sides gave the structures before and after it. Those could stop at 0.05 eV/Å, so either may be a shelf and no true minimum.", "top_above_the_reactants_eV": {"covered": {"rev-vdW-DF2": 1.69, "r²SCAN+rVV10": 1.48, "optB88-vdW": 1.69, "RPBE": 2.59, "range": "1.11 eV, 60% of their mean size (0.21 eV without RPBE)"}, "clean": {"rev-vdW-DF2": 0.34, "r²SCAN+rVV10": 0.44, "optB88-vdW": 0.3, "RPBE": 0.34}}, "top_above_the_free_molecule_eV": {"covered": {"rev-vdW-DF2": -0.51, "r²SCAN+rVV10": -0.81, "optB88-vdW": -0.63, "RPBE": 1.57, "range": "2.38 eV, 270% of their mean size (0.30 eV without RPBE)", "signs": "differ, but only by RPBE's"}, "clean": {"rev-vdW-DF2": -1.47, "r²SCAN+rVV10": -1.63, "optB88-vdW": -1.51, "RPBE": -0.15}}, "rise_of_the_top_from_the_clean_face_eV": {"rev-vdW-DF2": 0.96, "r²SCAN+rVV10": 0.82, "optB88-vdW": 0.88, "RPBE": 1.72, "range": "0.90 eV, 82% of their mean size (0.14 eV without RPBE)", "signs": "agree"}, "rates": {"about": "By transition-state theory, at kT/h over the highest in free energy of the top and the two sides, with no tunnelling, diffusion or count of equivalent paths. Where two fragments meet, a constant is per site, and is to be multiplied by both coverages. The adsorbate's atoms vibrate harmonically on a rigid slab, with imaginary modes and those under 50 cm⁻¹ raised to that, which understates the entropy of what is loosely bound. They leave out the layer's own vibrations and the entropy of its arrangements. The products apart have no energy here, so no rise to them is counted.", "°C": [200, 300, 400], "forward": {"rev-vdW-DF2_zero_point_change_to_the_top_eV": -0.08, "rev-vdW-DF2_prefactor_over_the_top_at_300_°C_per_s": "9.2e+11", "log10_rate_constant_per_s": {"rev-vdW-DF2": [-5.3, -2.2, -0.1], "r²SCAN+rVV10": [-3.0, -0.4, 1.5], "optB88-vdW": [-5.2, -2.2, 0.0], "RPBE": [-14.8, -10.1, -6.8], "range": [11.8, 9.7, 8.3], "range_without_RPBE": [2.3, 1.8, 1.6]}}, "from_the_gas": {"about": "Of an ideal gas that is trapped at every collision, and then either leaves or takes this step, on 15 sites a nm². It assumes a free way to where the path begins, which may be a ready hole in the layer, so the real chance may be orders of magnitude lower.", "collisions_per_site_and_s_at_10_Pa": [10000.0, 9500.0, 8700.0], "log10_chance_per_collision_if_the_way_in_is_free": {"rev-vdW-DF2": [-0.7, -1.5, -2.0], "r²SCAN+rVV10": [0.0, 0.0, -0.2], "optB88-vdW": [-0.1, -0.5, -1.1], "RPBE": [-22.8, -19.8, -17.6], "range": [22.8, 19.8, 17.4], "range_without_RPBE": [0.7, 1.5, 1.8]}}}, "in_rev-vdW-DF2": {"apart": {"(CH3)2NNH2*": "N to 1 Ru", "NH2*": "N to 2 Ru"}, "along_the_path": {"before": {"eV_against_the_top_on_the_structures_mesh": -0.95, "parting_N5–N10_Å": 1.48, "bonded": "N to 1 Ru (×2)"}, "top": {"eV_against_the_top_on_the_structures_mesh": 0.0, "parting_N5–N10_Å": 2.26, "bonded": "N to 1 Ru (×2)"}, "after": {"eV_against_the_top_on_the_structures_mesh": -0.29, "parting_N5–N10_Å": 3.07, "bonded": "N to 1 Ru (×2)"}}, "at_the_top": {"bonds_to_the_slab_Å": {"N5–Ru(s)": [2.06], "N10–Ru(s)": [1.95]}, "own_bonds_Å": {"C1–N5": 1.47, "N5–C6": 1.47}, "bader_charge_e": 0.17, "bader_charges_e": {"C1": 0.31, "N5": -0.79, "C6": 0.3, "N10": -0.87}, "work_function_eV": {"the_layer_alone": 7.5, "with_it": 6.01}, "wavenumbers_cm-1": "222i 166 175 193 241 259 269 312 319 406 526 541 574 692 781 875 945 1028 1065 1099 1173 1360 1385 1391 1410 1418 1433 1452 2915 2935 2970 2997 3114 3117 3267 3408", "to_the_nearest_spectators_Å": ["H9–F(l) 1.93", "H12–F(l) 1.98", "H11–F(l) 2.16"], "structure_Å": "C1 0.00 0.00 2.98; H2 -0.85 -0.61 3.33; H3 0.50 0.42 3.86; H4 0.70 -0.64 2.45; N5 -0.56 1.07 2.15; C6 -1.50 1.81 3.01; H7 -2.37 1.17 3.22; H8 -1.01 2.05 3.96; H9 -1.86 2.74 2.55; N10 0.76 2.89 1.93; H11 0.30 3.61 2.51; H12 1.53 2.39 2.39; Ru(s) -0.61 0.84 0.11; Ru(s) 0.71 3.08 -0.01; F(l) -2.65 4.23 1.62; F(l) 2.28 0.65 1.85; F(l) -0.54 5.50 1.87"}}, "doubts": ["The barrier to getting through the layer from the gas has no estimate here, and may be what limits this step."], "run_times": ["a search for a fragment's layers with the learned potential PET-MAD (88 atoms): 1,569 s on 16 vCPUs (AMD EPYC).", "anneals by molecular dynamics, and relaxations with a learned potential, and not DFT (76 atoms): 120 s on one shared H100.", "relaxations with a learned potential, and not DFT (76 atoms): 2 s on one shared H100.", "rev-vdW-DF2 relaxation of a slab in our DFT code, 4 runs (76 atoms): 44 to 110 s each on 16 vCPUs (AMD EPYC).", "rev-vdW-DF2 single point on a slab in our DFT code, with a search for lower electronic states, 4 runs (76 to 88 atoms): 115 to 983 s each on 16 vCPUs (AMD EPYC, Intel Xeon).", "a search for a fragment's poses with the learned potential PET-MAD (76 atoms): 376 s on 16 vCPUs (AMD EPYC).", "a search for a step's saddles with the learned potential PET-MAD, 2 runs (76 to 88 atoms): 969 to 1,554 s each on 16 vCPUs (AMD EPYC, Intel Xeon).", "a search for a fragment's poses among spectators with the learned potential PET-MAD (88 atoms): 499 s on 16 vCPUs (Intel Xeon).", "rev-vdW-DF2 search for a saddle and its ends in our DFT code, with the learned potential PET-MAD choosing the steps (88 atoms): 867 s on 16 vCPUs (Intel Xeon).", "r²SCAN+rVV10 single point on a slab in our DFT code, with a search for lower electronic states, 2 runs (76 to 88 atoms): 130 to 290 s each on 16 vCPUs (AMD EPYC, Intel Xeon).", "optB88-vdW single point on a slab in our DFT code, with a search for lower electronic states, 2 runs (76 to 88 atoms): 123 to 162 s each on 16 vCPUs (Intel Xeon).", "RPBE single point on a slab in our DFT code, with a search for lower electronic states, 2 runs (76 to 88 atoms): 51 to 78 s each on 16 vCPUs (AMD EPYC, Intel Xeon).", "rev-vdW-DF2 force constants of an adsorbate by finite differences in our DFT code, 2 runs (88 atoms): 875 to 1,233 s each on 16 vCPUs (Intel Xeon)."]}